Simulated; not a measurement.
{"fragment": "HCO", "formula": "CHO", "face": "γ-TiAl(110)", "about": "Part of a network of reactions for the thermal atomic layer deposition of TiAl on itself. The slab was cut from the crystal at rev-vdW-DF2's lattice (a = 2.808, c = 4.064 Å), and is 8.4 Å thick, with its lowest 57% of atoms held and Al outermost. Its indices are those of the usual four-atom cell, whose a is √2 times that one. In rev-vdW-DF2 it had the lowest surface energy, by only 1 to 3%, of 8 endings of 5 low-index faces that aren't polar, each in its smallest cell, at chemical potentials midway between those of the film's equilibria with its two neighbouring solids. In rev-vdW-DF2's tests of this slab with Cl, CO and an adatom, a finer k-mesh than the energies' moved an energy of adsorption by up to 0.02 eV (1.3%), a wider cell (where the site was the same) by 0.02 eV (1.4%), and more held layers by 0.09 eV (6.0%), where the percentages are of those energies' mean size. The film is taken to be this form of the crystal, though it may grow in another, or be amorphous. The clean slab has no moment in rev-vdW-DF2, but r²SCAN+rVV10 has a magnetic state that is 5 meV an atom lower, which isn't used.", "method": "Plane-wave PAW DFT. rev-vdW-DF2 made the structures and vibrations, from starts that learned potentials proposed, and r²SCAN+rVV10, optB88-vdW and RPBE are single points on those structures. optB88-vdW is close kin to rev-vdW-DF2, so their agreement shows little, and RPBE has no dispersion, so it binds large fragments too weakly. A star marks what is adsorbed. Each fragment is alone in its cell on a clean face, where a film that grows is crowded and rough. Energies are electronic, with no zero-point energy unless they say so. The slab is Al48Ti36, with its lowest 48 atoms held, in a cell of 1.37 nm² by 22.5 Å, with a dipole correction. Its k-mesh is 2×2 shifted for structures and 3×3 for energies, which are extrapolated from a Gaussian smearing of 0.2 eV. Each energy had a search for lower electronic states. rev-vdW-DF2's also tested for a magnet, and the other methods have spin only where it found one. Free molecules and solids were relaxed in rev-vdW-DF2 too, in cells and meshes of their own, and each method has one cutoff for them and the slab. Atoms count as bonded within 1.22 times the sum of their covalent radii plus 0.1 Å, and hollows of different stacking aren't told apart. Wavenumbers are with the slab held still, so by the reduced mass the stretch of a bond to one of its atoms is too low, by up to about half where that atom is much the lighter.", "search": "The learned potential PET-MAD relaxed 40 starts, which were made by docking it at random sites. It then tried 16 changes to the lowest. Another learned potential relaxed 96 more starts. DFT relaxed 4 of the proposed structures.", "known_errors": ["Against 9 binding energies of H, O and small molecules on Ru, Rh and Ir, derived from measurements, the mean absolute error was 0.33 eV (29% of the mean size) in rev-vdW-DF2, 0.49 (43%) in r²SCAN+rVV10, 0.33 (29%) in optB88-vdW and 0.29 (25%) in RPBE. In rev-vdW-DF2, all of them were too strong. RPBE's error is mostly that of NH₃ and two alkanes, which it binds too weakly or not at all. In rev-vdW-DF2, 7 differences between them of over 0.2 eV (0.61 on average) were 25% off, and 100% had the right sign. So rev-vdW-DF2 missed our pass mark (0.2 eV and 25%, with differences under 50% off and 85% right in sign). Trends between faces are barely tested. No measured case had a halogen, a precursor or a large ligand, or was on Mo or a compound.", "A random 75 early fragments were searched again, about three times as hard and from another seed. In rev-vdW-DF2 that found a state over 0.1 eV lower (3% of a mean formation energy) in 6 of them, by at most 0.8 eV. The larger ones among them had had about 50 to 65 starts on PET-MAD, where later ones have 112."], "first_starts_that_became_something_else_on_PET-MAD": {"CH* + O*": 10, "CO* + H*": 2}, "formation_energy_eV": {"reaction": "CH4(g) + H2O(g) → HCO* + 2.5 H2(g)", "rev-vdW-DF2": 0.74, "r²SCAN+rVV10": 0.97, "optB88-vdW": 0.6, "RPBE": 1.69, "range": "1.09 eV, 109% of their mean size (0.37 eV without RPBE)", "signs": "agree"}, "in_rev-vdW-DF2": {"bonded": "C to 1 Al and 1 Ti; O to 1 Al and 2 Ti", "bonds_to_the_slab_Å": {"C1–Al(s)": [1.98], "C1–Ti(s)": [2.22], "O3–Al(s)": [1.91], "O3–Ti(s)": [2.08, 2.15]}, "own_bonds_Å": {"C1–H2": 1.1, "C1–O3": 1.44}, "bader_charge_e": -1.97, "bader_charges_e": {"C1": -0.64, "H2": 0.03, "O3": -1.36}, "work_function_eV": {"clean": 4.29, "with_it": 4.15}, "d_band_centre_of_the_bonded_atoms_when_clean_eV": 1.13, "largest_move_of_a_slab_atom_Å": 0.46, "wavenumbers_cm-1": "243 326 355 390 514 676 859 1216 2987", "poses_and_their_eV_above_it_on_the_structures_mesh": [["C to 1 Al and 1 Ti; O to 1 Al and 2 Ti", 0.0], ["C to 1 Al and 2 Ti; H to 1 Ti; O to 1 Al and 1 Ti", 0.28], ["C to 1 Al and 2 Ti; O to 1 Al and 1 Ti", 0.31]], "structure_Å": "C1 0.00 0.00 0.78; H2 0.30 0.48 1.72; O3 1.06 -0.83 0.27; Ti(s) 0.67 0.66 -1.23; Al(s) -1.77 -0.72 0.24; Ti(s) 0.69 -2.13 -1.31; Al(s) 2.96 -0.71 0.17"}, "doubts": ["Some of these results are doubtful; see the notes after them."], "notes_on_the_results": {"doubts": ["In DFT 1 of its 4 starts didn't stay whole, and the lowest of those became CH* + O*, so this minimum may be a high and short-lived one, whose energy is no guide to how strongly the face binds it."]}, "run_times": ["a search for a fragment's poses with the learned potential PET-MAD (87 atoms): 212 s on 16 vCPUs (AMD EPYC).", "relaxations with a learned potential, and not DFT (87 atoms): 13 s on one shared H100.", "rev-vdW-DF2 relaxation of a slab, 5 runs (84 to 87 atoms): 24 to 127 s each on 16 vCPUs (AMD EPYC, Intel Xeon).", "rev-vdW-DF2 single point on a slab, with a search for lower electronic states, 3 runs (84 to 87 atoms): 16 to 387 s each on 16 vCPUs (AMD EPYC, Intel Xeon).", "r²SCAN+rVV10 single point on a slab, with a search for lower electronic states, 2 runs (84 to 87 atoms): 80 to 127 s each on 16 vCPUs (AMD EPYC).", "optB88-vdW single point on a slab, with a search for lower electronic states, 2 runs (84 to 87 atoms): 35 to 48 s each on 16 vCPUs (AMD EPYC).", "RPBE single point on a slab, with a search for lower electronic states, 2 runs (84 to 87 atoms): 23 to 37 s each on 16 vCPUs (AMD EPYC).", "rev-vdW-DF2 force constants of an adsorbate by finite differences in the DFT code (87 atoms): 336 s on 16 vCPUs (Intel Xeon)."]}